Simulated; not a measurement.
{"reaction": "GaCl2(NHtBu) → GaCl2 + NHtBu", "what": "Loss of NHtBu from (tert-butylamido)dichlorogallium as a radical, in the gas", "ligands": {"NHtBu": "tert-butylamido"}, "about": "Each species is calculated as one uncharged molecule in vacuum, in its lowest form found, whatever its form in a real solid, liquid or vapour. Molecules are chosen to fill series, and some have never been made.", "series": ["Loss of NHtBu from MCl2(NHtBu) as a radical, in the gas", "Loss of X from GaCl2X as a radical, in the gas", "Loss of NHtBu from Ga(NHtBu)Z2 as a radical, in the gas"], "method": {"program": "The DFT code, in Gaussian basis sets, with all electrons and scalar relativity (X2C).", "structures": "Shapes, conformers and spins were searched with the learned potential OrbMol-v2. The lowest few of each spin were then relaxed in PBE0-D3(BJ), which also gave the harmonic vibrations. That used x2c-TZVPPall on C and H, and the energies' basis on other atoms.", "energies": "Single points on those structures, each with a search for lower electronic states, in x2c-TZVPPall (quadruple zeta from K on) with added diffuse functions, and with no counterpoise correction. Open shells are unrestricted, and so is a singlet where that lowers it. Each species has the spin that is lowest in ωB97M-V, which is the main method. ωB97M(2) is a double hybrid.", "CCSD(T)": "On restricted Hartree–Fock orbitals, in x2c-TZVPPall, plus MP2's change on going to x2c-QZVPPall with added diffuse functions. Hf to Hg instead have cc-pwCVTZ-PP and cc-pwCVQZ-PP, with core potentials. The valence is correlated, with any shells just under it, and the rest is frozen. It isn't extrapolated to a complete basis.", "thermal_terms": "An ideal gas at 1 bar, of rigid rotors with PBE0-D3(BJ)'s unscaled harmonic vibrations. The entropy of modes under about 100 cm⁻¹ is damped by Grimme's formula. Only one conformer counts, so entropies and free energies of floppy molecules are rough. All the methods share these terms, and the spin–orbit shift.", "charges_and_bond_orders": "Intrinsic charges and spin populations come from the DFT code's own form of intrinsic atomic orbitals, and bond orders are Wiberg–Mayer indices in similar orbitals.", "spin_orbit_coupling": "Only degenerate radicals' first-order lowering is counted, from their PBE0 orbitals, or for a free atom from the DFT code's built-in PBE atom."}, "check_against_measurements": "This reaction counts as unchecked, as the check had too few cases like it. On 36 measured main-group bond enthalpies (nearly all to H, halogens or alkyls, and none of them to Ga or In), ωB97M-V is off by a mean of 10 kJ/mol (3.1%), and passes the marks that were set beforehand.", "check_of_the_search": "Of 139 random reactions that were searched again, with 2.5 times the effort and other random starts, 0 of 263 species and 2 of 32 saddles came out over 4 kJ/mol lower. The largest fall in a barrier was 41 kJ/mol (13%). The reaction enthalpies moved by a mean of 0.1 kJ/mol (0.04%). That leaves out 1 whose repeat hadn't ended.", "products_less_reactants": {"enthalpy_at_298_K_kJ_per_mol": {"ωB97M-V": 335.9, "PBE0-D3(BJ)": 323.0, "r²SCAN-D4": 312.5, "ωB97M(2)": 347.2, "CCSD(T)": 349.3}, "agreement": "The 5 values agree on its sign. They span 37 kJ/mol, or 11% of ωB97M-V's.", "its_parts_kJ_per_mol": {"ωB97M-V electronic energy": 347.3, "spin–orbit shift": 0.0, "PBE0-D3(BJ) zero-point energy": -11.9, "heating to 298 K": 0.5}, "PBE0-D3(BJ)_entropy_at_298_K_J_per_mol_K": 184, "ωB97M-V_Gibbs_energy_at_1_bar_kJ_per_mol": {"298 K": 281, "500 K": 241, "700 K": 202}, "D3(BJ)_dispersion's_part_of_PBE0's_value_kJ_per_mol": 13.4}, "the_broken_bond_in_PBE0-D3(BJ)": {"ligand": "NHtBu", "distances_Å": {"Ga–N": 1.784}, "bond_order": 1.03, "relaxed_force_constant_N_per_m": 399, "ligand's_intrinsic_charge_e": -0.24, "ligand's_Bader_charge_e": -0.46, "electronic_energy_to_part_the_unrelaxed_fragments_kJ_per_mol": 351, "their_relaxation_afterwards_kJ_per_mol": {"the rest": -2, "the ligand": -17}}, "ceilings_on_the_rate": {"method": "A rough ceiling, as no path was searched: the equilibrium constant, times the rate at which the two products would rejoin if every collision of hard spheres 5 Å across did so, and at most kT/h. A barrier to rejoining, a change of spin or the need to line up makes the real rate lower, perhaps by powers of ten. It's the forward rate alone, in the high-pressure limit, so a small molecule at a reactor's pressure can be far slower, and a surface far faster. The rates aren't checked against measurements, and an error of 10 kJ/mol changes one 8-fold at 300 °C. The methods share their entropies, whose error can be tenfold too, and isn't in the spread.", "200 °C": {"log10_of_the_rate_per_s": {"ωB97M-V": -17.5, "PBE0-D3(BJ)": -16.1, "r²SCAN-D4": -14.9, "ωB97M(2)": -18.7, "CCSD(T)": -19.0}, "spread_across_methods_in_powers_of_ten": 4.1, "in_ωB97M-V": {"set_by": "the products' parting", "ΔH_kJ_per_mol": 334, "log10_of_the_prefactor_of_exp(−ΔH/RT)_per_s": 19.4}}, "300 °C": {"log10_of_the_rate_per_s": {"ωB97M-V": -11.0, "PBE0-D3(BJ)": -9.8, "r²SCAN-D4": -8.8, "ωB97M(2)": -12.0, "CCSD(T)": -12.2}, "spread_across_methods_in_powers_of_ten": 3.4, "in_ωB97M-V": {"set_by": "the products' parting", "ΔH_kJ_per_mol": 333, "log10_of_the_prefactor_of_exp(−ΔH/RT)_per_s": 19.4}}, "400 °C": {"log10_of_the_rate_per_s": {"ωB97M-V": -6.4, "PBE0-D3(BJ)": -5.4, "r²SCAN-D4": -4.6, "ωB97M(2)": -7.3, "CCSD(T)": -7.5}, "spread_across_methods_in_powers_of_ten": 2.9, "in_ωB97M-V": {"set_by": "the products' parting", "ΔH_kJ_per_mol": 332, "log10_of_the_prefactor_of_exp(−ΔH/RT)_per_s": 19.3}}}, "species": [{"species": "GaCl2(NHtBu)", "name": "(tert-butylamido)dichlorogallium", "formula": "C4H10Cl2GaN", "spin": "singlet", "starts_relaxed": {"by the learned potential": 32, "by DFT, until clearly higher": 3}, "in_PBE0-D3(BJ)": {"bonds_to_the_centre": [{"ligand": "Cl", "count": 2, "distances_Å": {"Ga–Cl": 2.121}, "bond_order": 0.97, "relaxed_force_constant_N_per_m": 250, "ligand's_intrinsic_charge_e": -0.31}, {"ligand": "NHtBu", "count": 1, "distances_Å": {"Ga–N": 1.784}, "bond_order": 1.03, "relaxed_force_constant_N_per_m": 399, "ligand's_intrinsic_charge_e": -0.24}], "angles_degrees": {"Cl–Ga–Cl": [117], "Cl–Ga–N": [119, 124]}, "centre's_charge_e": {"intrinsic": 0.86, "Bader": 1.63}, "dipole_moment_D": 3.15, "highest_filled_level_eV": -7.32, "orbital_gap_eV": 6.2, "zero_point_energy_kJ_per_mol": 369.1, "entropy_at_298_K_J_per_mol_K": 449, "strongest_harmonic_infrared_bands_[cm⁻¹,km/mol]": [[443, 88], [1252, 127], [1394, 46], [3043, 52], [3133, 80]], "atoms_Å": "Ga 0.000 0.000 0.000; Cl -1.840 0.558 0.897; Cl 0.765 -1.919 0.474; C 2.042 -0.179 -2.740; C 2.073 1.033 -1.814; C 2.262 2.302 -2.635; C 3.220 0.890 -0.815; N 0.795 1.152 -1.107; H 1.234 -0.082 -3.466; H 2.986 -0.279 -3.280; H 1.886 -1.098 -2.171; H 3.202 2.263 -3.188; H 1.449 2.420 -3.355; H 2.287 3.182 -1.988; H 3.254 1.753 -0.149; H 3.091 -0.009 -0.208; H 4.179 0.810 -1.330; H 0.345 2.047 -1.204"}}, {"species": "GaCl2", "name": "gallium dichloride", "formula": "Cl2Ga", "spin": "doublet", "⟨S²⟩_in_ωB97M-V": 0.754, "starts_relaxed": {"by the learned potential": 8, "by DFT, until clearly higher": 3}, "in_PBE0-D3(BJ)": {"bonds_to_the_centre": [{"ligand": "Cl", "count": 2, "distances_Å": {"Ga–Cl": 2.154}, "bond_order": 1.04, "relaxed_force_constant_N_per_m": 208, "ligand's_intrinsic_charge_e": -0.29}], "angles_degrees": {"Cl–Ga–Cl": [119]}, "centre's_charge_e": {"intrinsic": 0.58, "Bader": 1.1}, "centre's_intrinsic_spin_population": 0.69, "dipole_moment_D": 1.74, "highest_filled_level_eV": -7.15, "orbital_gap_eV": 2.98, "zero_point_energy_kJ_per_mol": 5.3, "entropy_at_298_K_J_per_mol_K": 302, "strongest_harmonic_infrared_bands_[cm⁻¹,km/mol]": [[113, 4], [363, 22], [412, 102]], "atoms_Å": "Ga 0.000 0.000 0.000; Cl -2.016 -0.518 0.554; Cl 1.107 -1.304 -1.309"}}, {"species": "NHtBu", "name": "tert-butylaminyl radical", "formula": "C4H10N", "smiles": "CC(C)(C)[NH]", "spin": "doublet", "⟨S²⟩_in_ωB97M-V": 0.754}], "run_times": ["search over shapes, conformers and spins, with the learned potential OrbMol-v2, 3 runs (3 to 18 atoms): 12 to 146 s each on 4 vCPUs (AMD EPYC).", "PBE0-D3(BJ) relaxations and vibrations, in the DFT code (18 atoms): 318 s on 8 vCPUs (AMD EPYC).", "single points in four functionals, with PBE0's charges and bond orders, in the DFT code (18 atoms): 149 s on 8 vCPUs (AMD EPYC).", "PBE0-D3(BJ) relaxations and vibrations, in the DFT code, 2 runs (3 to 15 atoms): 48 to 71 s each on 4 vCPUs (AMD EPYC).", "single points in four functionals, with PBE0's charges and bond orders, in the DFT code, 2 runs (3 to 15 atoms): 21 to 65 s each on 4 vCPUs (AMD EPYC).", "CCSD(T) in a triple-zeta basis, and MP2 in a quadruple-zeta one, in the DFT code, 2 runs (15 to 18 atoms): 133 to 506 s each on 16 vCPUs (AMD EPYC).", "CCSD(T) in a triple-zeta basis, and MP2 in a quadruple-zeta one, in the DFT code (3 atoms): 15 s on 4 vCPUs (AMD EPYC).", "PBE0-D3(BJ) single points of the two unrelaxed fragments, in the DFT code (15 atoms): 12 s on 4 vCPUs (AMD EPYC)."]}